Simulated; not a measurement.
{"formula": "Hg4Te2SeS", "space_group": "I-42m", "property": "phonon spectrum", "method": {"name": "harmonic phonons by finite displacements in r²SCAN+rVV10", "program": "Our DFT code for the forces and phonopy 4.13 for the interpolation, with our own scripts for the force constants and sums", "known_error": "In our tests of r²SCAN, 11 of 136 crystals with a measured structure had an imaginary mode, and in 7 crystals whose lowest mode was at 20i to 73i cm⁻¹, VASP's lay within 9 cm⁻¹ of it."}, "notes": ["The force constants are from frozen waves at 4 distinct wavevectors, on a superlattice that is at least 12 Å across. The softest waves were calculated again with more k-points.", "The electrons are smeared by 0.15 eV, which weakens any anomaly that comes from the Fermi surface.", "The zone's boundary is listed only where a wave doubles the cell.", "In a metal an imaginary mode can depend on the functional: in our test on a compound without moments, one of about 70i cm⁻¹ in r²SCAN was a real 75 in PBEsol.", "The k-points can move a metal's low modes far: in our tests a denser mesh raised one by half in one metal, and made a large imaginary one real in another.", "The dispersion's lines are in the reciprocal axes of the conventional cell, and run from Γ up to the wave that doubles the primitive cell. A point with * is interpolated, which is least sure for the lowest branches, and can make a real mode imaginary.", "A negative frequency is an imaginary one.", "Wavevectors q are in the reciprocal axes of the conventional cell.", "The values leave out spin–orbit coupling."], "caution": "Some of these results are doubtful; see the notes after them.", "values": {"has_imaginary_modes": true, "most_imaginary_frequency_cm-1": -14, "most_imaginary_at": "q = (0, 0, 1)", "highest_frequency_cm-1": 244, "optical_frequencies_at_gamma_cm-1": [7, 7, 20, 20, 21, 32, 86, 87, 94, 113, 113, 113, 139, 139, 139, 153, 153, 154, 231, 231, 237], "frequencies_at_zone_boundary_cm-1": {"q = (0, 0, 1)": [-14, 10, 10, 12, 12, 17, 27, 27, 62, 69, 93, 94, 126, 126, 136, 139, 140, 140, 147, 147, 156, 229, 229, 244], "q = (1/2, 0, 1/2)": [10, 17, 22, 24, 25, 26, 28, 30, 69, 69, 83, 85, 126, 130, 132, 133, 137, 138, 152, 153, 159, 234, 237, 240], "q = (1/2, 1/2, 0)": [14, 16, 17, 18, 19, 19, 20, 35, 77, 77, 80, 85, 123, 124, 125, 134, 136, 143, 147, 150, 156, 230, 234, 236]}, "dispersion_cm-1": {"(ζ, 0, 0)": {"ζ = 0": [0, 0, 0, 7, 7, 19, 19, 21, 32, 86, 87, 93, 113, 113, 113, 139, 139, 139, 153, 153, 154, 231, 231, 237], "ζ = 1/4*": [-10, 13, 16, 18, 21, 23, 25, 30, 37, 83, 86, 90, 118, 120, 124, 134, 138, 138, 152, 155, 156, 232, 234, 236], "ζ = 1/2*": [-13, 20, 22, 23, 24, 26, 29, 32, 64, 74, 79, 88, 129, 129, 132, 134, 135, 138, 152, 154, 159, 234, 237, 239], "ζ = 3/4*": [-13, 13, 17, 19, 23, 24, 30, 32, 63, 70, 84, 91, 129, 129, 133, 135, 139, 141, 149, 154, 155, 232, 234, 241], "ζ = 1": [-14, 10, 10, 12, 12, 17, 27, 27, 62, 69, 93, 94, 126, 126, 136, 139, 140, 140, 147, 147, 156, 229, 229, 244]}, "(ζ, ζ, 0)": {"ζ = 0": [0, 0, 0, 7, 7, 19, 19, 21, 32, 86, 87, 93, 113, 113, 113, 139, 139, 139, 153, 153, 154, 231, 231, 237], "ζ = 1/24*": [-3, 6, 7, 8, 9, 19, 20, 21, 32, 86, 87, 93, 113, 113, 114, 138, 139, 139, 153, 153, 154, 231, 231, 237], "ζ = 1/8*": [2, 9, 13, 15, 19, 19, 23, 27, 31, 85, 87, 92, 116, 116, 120, 136, 137, 139, 152, 154, 155, 232, 232, 236], "ζ = 1/4*": [6, 12, 14, 19, 20, 24, 29, 30, 47, 82, 86, 89, 121, 124, 131, 132, 133, 139, 153, 153, 155, 233, 233, 236], "ζ = 3/8*": [12, 13, 14, 19, 21, 22, 25, 34, 64, 80, 85, 85, 124, 126, 127, 131, 137, 141, 150, 151, 155, 232, 234, 236], "ζ = 1/2": [14, 16, 17, 18, 19, 19, 20, 35, 77, 77, 80, 85, 123, 124, 125, 134, 136, 143, 147, 150, 156, 230, 234, 236]}, "(0, 0, ζ)": {"ζ = 0": [0, 0, 0, 7, 7, 19, 19, 21, 32, 86, 87, 93, 113, 113, 113, 139, 139, 139, 153, 153, 154, 231, 231, 237], "ζ = 1/4*": [6, 6, 11, 11, 18, 19, 19, 19, 30, 87, 88, 92, 114, 114, 117, 138, 139, 139, 153, 153, 155, 230, 230, 237], "ζ = 1/2*": [10, 10, 10, 14, 14, 20, 20, 25, 37, 84, 90, 91, 119, 119, 127, 138, 139, 139, 151, 151, 156, 230, 230, 240], "ζ = 3/4*": [-11, 11, 11, 12, 12, 20, 25, 25, 52, 77, 92, 93, 124, 124, 136, 137, 140, 140, 148, 148, 156, 229, 229, 242], "ζ = 1": [-14, 10, 10, 12, 12, 17, 27, 27, 62, 69, 93, 94, 126, 126, 136, 139, 140, 140, 147, 147, 156, 229, 229, 244]}}, "density_of_states": {"bin_width_cm-1": 20, "percent_of_modes": [13, 19, 1, 6, 9, 1, 22, 15, 0, 0, 0, 12, 0], "percent_imaginary": 1.7}, "mean_frequency_cm-1": null, "zero_point_energy_meV_per_atom": null, "vibrational_entropy_J_per_K_mol_atoms": null, "isochoric_heat_capacity_J_per_K_mol_atoms": null}, "structure": {"cell": {"a": 6.289, "c": 12.491}, "sites": [["Hg", "8i", 0.2425, 0.2425, 0.386], ["Te", "4d", 0, 0.5, 0.25], ["Se", "2a", 0, 0, 0], ["S", "2b", 0, 0, 0.5]], "relaxed_in": "r²SCAN+rVV10", "starting_structure": "a calculated one from the Alexandria database"}, "ground_state": {"method": "r²SCAN+rVV10", "program": "our DFT code", "energy_above_hull_meV_per_atom": 37, "magnetic_order": "none"}, "notes_on_the_results": {"notes": ["There are imaginary modes at 1 of the 4 wavevectors that were calculated. The lowest calculated mode is 14i cm⁻¹ at the zone-boundary point q = (0, 0, 1). It has 89% of its kinetic energy on Hg, and moves the atoms mostly perpendicular to c. So the crystal, as calculated, would probably distort at 0 K, unless zero-point motion prevents it. Heat can make such a structure stable, which harmonic phonons can't show.", "The sums over the modes don't count as values, since they need every mode to be real. With every imaginary mode, which is 1.7% of all, taken as a real one of the same size, the sums over the zone give a mean frequency of 101 cm⁻¹, a zero-point energy of 18.8 meV per atom, and at 298 K an entropy of 52.8 and a heat capacity of 24.2 J/(K·mol of atoms). The lowest gap in the spectrum runs from 94 to 113 cm⁻¹.", "It's calculated as a metal, without LO–TO splitting, so if the real crystal has a gap, the top of each band of modes may be too low.", "The remaining notes are on the crystal's structure and ground state.", "The ground state's bands, in r²SCAN+rVV10, touch or overlap only slightly, and that functional can close a real gap."]}, "run_times": {"this_property": ["Our DFT code, r²SCAN+rVV10 single point (8 atoms, 8×8×8 k-mesh): 45 s on 4 vCPUs (AMD EPYC).", "Our DFT code, r²SCAN+rVV10 single point, 59 runs: from 23 s (8 atoms, 1,024 k-points) to 2.4 min (16 atoms, 512 k-points) on 16 vCPUs (AMD EPYC), summing to 87 min.", "phonopy, phonon spectrum and thermal properties from given force constants (8 atoms): 1 s on 4 vCPUs (Intel Xeon).", "phonopy, phonon density of states from given force constants (8 atoms): 1 s on 4 vCPUs (Intel Xeon).", "phonopy, phonon dispersion from given force constants (8 atoms): 1 s on 4 vCPUs (Intel Xeon).", "Together these used 23 vCPU-hours."]}}